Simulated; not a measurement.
{"fragment": "CH3CCH3", "formula": "C3H6", "face": "γ-TiAl(110)", "about": "Part of a network of reactions for the thermal atomic layer deposition of TiAl on itself. The slab was cut from the crystal at rev-vdW-DF2's lattice (a = 2.808, c = 4.064 Å), and is 8.4 Å thick, with its lowest 57% of atoms held and Al outermost. Its indices are those of the usual four-atom cell, whose a is √2 times that one. In rev-vdW-DF2 it had the lowest surface energy, by only 1 to 3%, of 8 endings of 5 low-index faces that aren't polar, each in its smallest cell, at chemical potentials midway between those of the film's equilibria with its two neighbouring solids. In rev-vdW-DF2's tests of this slab with Cl, CO and an adatom, a finer k-mesh than the energies' moved an energy of adsorption by up to 0.02 eV (1.3%), a wider cell (where the site was the same) by 0.02 eV (1.4%), and more held layers by 0.09 eV (6.0%), where the percentages are of those energies' mean size. The film is taken to be this form of the crystal, though it may grow in another, or be amorphous. The clean slab has no moment in rev-vdW-DF2, but r²SCAN+rVV10 has a magnetic state that is 5 meV an atom lower, which isn't used.", "method": "Plane-wave PAW DFT. rev-vdW-DF2 made the structures and vibrations, from starts that learned potentials proposed, and r²SCAN+rVV10, optB88-vdW and RPBE are single points on those structures. optB88-vdW is close kin to rev-vdW-DF2, so their agreement shows little, and RPBE has no dispersion, so it binds large fragments too weakly. A star marks what is adsorbed. Each fragment is alone in its cell on a clean face, where a film that grows is crowded and rough. Energies are electronic, with no zero-point energy unless they say so. The slab is Al48Ti36, with its lowest 48 atoms held, in a cell of 1.37 nm² by 25 Å, with a dipole correction. Its k-mesh is 2×2 shifted for structures and 3×3 for energies, which are extrapolated from a Gaussian smearing of 0.2 eV. Each energy had a search for lower electronic states. rev-vdW-DF2's also tested for a magnet, and the other methods have spin only where it found one. Free molecules and solids were relaxed in rev-vdW-DF2 too, in cells and meshes of their own, and each method has one cutoff for them and the slab. Atoms count as bonded within 1.22 times the sum of their covalent radii plus 0.1 Å, and hollows of different stacking aren't told apart. Wavenumbers are with the slab held still, so by the reduced mass the stretch of a bond to one of its atoms is too low, by up to about half where that atom is much the lighter.", "search": "The learned potential PET-MAD relaxed 112 starts, which were made by docking it at random sites. It then tried 64 changes to the lowest. Another learned potential relaxed 144 more starts. DFT relaxed 3 of the proposed structures.", "known_errors": ["Against 9 binding energies of H, O and small molecules on Ru, Rh and Ir, derived from measurements, the mean absolute error was 0.33 eV (29% of the mean size) in rev-vdW-DF2, 0.49 (43%) in r²SCAN+rVV10, 0.33 (29%) in optB88-vdW and 0.29 (25%) in RPBE. In rev-vdW-DF2, all of them were too strong. RPBE's error is mostly that of NH₃ and two alkanes, which it binds too weakly or not at all. In rev-vdW-DF2, 7 differences between them of over 0.2 eV (0.61 on average) were 25% off, and 100% had the right sign. So rev-vdW-DF2 missed our pass mark (0.2 eV and 25%, with differences under 50% off and 85% right in sign). Trends between faces are barely tested. No measured case had a halogen, a precursor or a large ligand, or was on Mo or a compound.", "A random 75 early fragments were searched again, about three times as hard and from another seed. In rev-vdW-DF2 that found a state over 0.1 eV lower (3% of a mean formation energy) in 6 of them, by at most 0.8 eV. The larger ones among them had had about 50 to 65 starts on PET-MAD, where later ones have 112."], "formation_energy_eV": {"reaction": "3 CH4(g) → CH3CCH3* + 3 H2(g)", "rev-vdW-DF2": 2.52, "r²SCAN+rVV10": 2.89, "optB88-vdW": 2.43, "RPBE": 3.44, "range": "1.01 eV, 36% of their mean size (0.46 eV without RPBE)", "signs": "agree"}, "in_rev-vdW-DF2": {"bonded": "C to 2 Al", "bonds_to_the_slab_Å": {"C5–Al(s)": [2.03, 2.03]}, "own_bonds_Å": {"C1–H2": 1.1, "C1–H3": 1.11, "C1–H4": 1.11, "C1–C5": 1.54, "C5–C6": 1.54, "C6–H7": 1.11, "C6–H8": 1.1, "C6–H9": 1.11}, "bader_charge_e": -1.37, "bader_charges_e": {"C1": 0.02, "H2": -0.04, "H3": -0.02, "H4": -0.02, "C5": -1.26, "C6": 0.02, "H7": -0.02, "H8": -0.04, "H9": -0.02}, "work_function_eV": {"clean": 4.29, "with_it": 4.34}, "largest_move_of_a_slab_atom_Å": 0.18, "wavenumbers_cm-1": "91 128 136 204 213 223 243 406 431 856 929 971 1011 1044 1116 1333 1352 1409 1424 1425 1437 2872 2875 2912 2917 2973 2975", "poses_and_their_eV_above_it_on_the_structures_mesh": [["C to 2 Al", 0.0], ["C to 2 Al and 1 Ti; C to 1 Ti; H to 1 Ti", 0.35], ["C to 2 Al and 2 Ti", 0.44]], "structure_Å": "C1 0.00 0.00 2.48; H2 -0.94 -0.01 1.92; H3 0.00 -0.89 3.14; H4 -0.01 0.89 3.14; C5 1.24 0.01 1.58; C6 2.49 0.01 2.48; H7 2.50 0.89 3.14; H8 3.43 0.02 1.91; H9 2.51 -0.89 3.13; Al(s) 1.24 -1.45 0.17; Al(s) 1.24 1.47 0.17"}, "run_times": ["a search for a fragment's poses with the learned potential PET-MAD (93 atoms): 463 s on 16 vCPUs (AMD EPYC).", "relaxations with a learned potential, and not DFT (93 atoms): 18 s on one shared H100.", "rev-vdW-DF2 relaxation of a slab, 4 runs (84 to 93 atoms): 24 to 739 s each on 16 vCPUs (AMD EPYC, Intel Xeon).", "rev-vdW-DF2 single point on a slab, with a search for lower electronic states, 3 runs (84 to 93 atoms): 22 to 327 s each on 16 vCPUs (AMD EPYC).", "r²SCAN+rVV10 single point on a slab, with a search for lower electronic states, 2 runs (84 to 93 atoms): 85 to 148 s each on 16 vCPUs (AMD EPYC).", "optB88-vdW single point on a slab, with a search for lower electronic states, 2 runs (84 to 93 atoms): 35 to 180 s each on 16 vCPUs (AMD EPYC, Intel Xeon).", "RPBE single point on a slab, with a search for lower electronic states, 2 runs (84 to 93 atoms): 26 to 44 s each on 16 vCPUs (AMD EPYC).", "rev-vdW-DF2 force constants of an adsorbate by finite differences in the DFT code, 2 runs (93 atoms): 475 to 582 s each on 16 vCPUs (Intel Xeon)."]}